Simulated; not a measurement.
{"formula": "Sb2TeSe2", "space_group": "R3m", "property": "electric field gradients and quadrupole couplings", "method": {"name": "r²SCAN+rVV10", "program": "dft", "known_error": "In our tests on 74 crystals, 83 quadrupole couplings of various elements lay typically 10% from the measured ones, and within 25% four times in five, though small ones can be far off."}, "notes": ["The gradients are for atoms at rest. Vzz is the tensor's principal value of largest size. A coupling is the size of eQVzz/h, for the isotope's tabulated quadrupole moment Q (Stone, IAEA, INDC(NDS)-0833, 2021). A site's number counts its element's sites in the structure's order.", "Spin–orbit coupling is left out, which can move the gradients at and beside Sb and Te. In our tests it moved some heavy elements' by next to nothing, and Bi's in Bi₂Se₃ by over half.", "The remaining notes are on the crystal's structure and ground state.", "The ground state's two gaps alone don't show whether spin–orbit coupling has inverted the bands.", "Without spin–orbit coupling, a narrow gap in r²SCAN+rVV10 of a compound of Sb, Te, Hg or Tl can be too wide as well as too narrow.", "With spin–orbit coupling a gap in r²SCAN+rVV10 is usually too narrow, unless the bands are inverted, so it needn't be nearer the real one than the gap without."], "caution": "The crystal's structure or ground state is in some doubt; see the notes after the results.", "values": {"sites": {"Sb1": {"Vzz_1e21_V_per_m2": 0.2, "asymmetry": 0.0, "Vzz_axis": "along c", "isotope": "121Sb", "quadrupole_coupling_size_MHz": 2.62, "highest_NQR_line_MHz": 0.787}, "Sb2": {"Vzz_1e21_V_per_m2": -1.26, "asymmetry": 0.0, "Vzz_axis": "along c", "isotope": "121Sb", "quadrupole_coupling_size_MHz": 16.5, "highest_NQR_line_MHz": 4.96}, "Te": {"Vzz_1e21_V_per_m2": 0.99, "asymmetry": 0.0}, "Se1": {"Vzz_1e21_V_per_m2": 6.58, "asymmetry": 0.0}, "Se2": {"Vzz_1e21_V_per_m2": -6.12, "asymmetry": 0.0}}}, "structure": {"cell": {"a": 4.116, "c": 29.681}, "sites": [["Sb", "3a", 0, 0, 0], ["Sb", "3a", 0, 0, 0.2097], ["Te", "3a", 0, 0, 0.3928], ["Se", "3a", 0, 0, 0.6041], ["Se", "3a", 0, 0, 0.8258]], "relaxed_in": "r²SCAN+rVV10", "starting_structure": "a calculated one from the Materials Project"}, "ground_state": {"method": "r²SCAN+rVV10", "program": "dft", "energy_above_hull_meV_per_atom": 9, "magnetic_order": "none"}, "notes_on_the_results": {"notes": ["By Löwdin's projections, Sb1's p orbital along the axis of Vzz holds 0.89 electrons, and the two across it 0.89 each on average; Sb2's p orbital along the axis of Vzz holds 0.83 electrons, and the two across it 0.82 each on average. These counts move charge from anions to cations, so they compare only between sites with like neighbours, and to about 0.03 electron. So small an imbalance says little about the gradient.", "The remaining notes are on the crystal's structure and ground state.", "Learned potentials relaxed some other structures of this formula and put them higher, and DFT didn't calculate them, so one may still be lower."]}, "run_times": {"this_property": ["r²SCAN+rVV10 single point with electric field gradients (5 atoms, 338 k-points): 20 s on 4 vCPUs (Intel Xeon).", "r²SCAN+rVV10 single point (5 atoms, 338 k-points): 16 s on 4 vCPUs (AMD EPYC).", "Together these used 2.4 vCPU-minutes."]}}